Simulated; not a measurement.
{"formula": "CaSc2TiO6", "space_group": "R3", "property": "point defect", "of": {"defect": "Sc vacancy", "site": ["Sc", "3a", 0, 0, 0.7236]}, "method": {"name": "HSE06 supercell at one k-point, with the atoms held where r²SCAN left them after a search in PBEsol, and corrected for its size", "program": "VASP 6.6.1, with our DFT code for the band gap and the permittivities, and pydefect 0.10.1 for the correction"}, "notes": ["Only the nearest neighbours are listed, so longer bonds may be left out.", "The remaining notes are on the crystal's structure and ground state.", "In a wide-gap oxide of Ti, V, Nb, Ta, Mo or W, the gap in r²SCAN is typically 0 to 15% below the measured edge of absorption, by our tests."], "caution": "Some of these results are doubtful; see the notes after them.", "values": {"host_band_gap_eV": 5.21, "stable_charges": [3, 2, 0, -3], "further_charges_may_be_stable": true, "transition_levels": [{"charges": "+3/+2", "above_valence_band_eV": 0.56, "below_conduction_band_eV": 4.65}, {"charges": "+2/0", "above_valence_band_eV": 1.2, "below_conduction_band_eV": 4.01}, {"charges": "0/-3", "above_valence_band_eV": 1.69, "below_conduction_band_eV": 3.52}]}, "structure": {"cell": {"a": 5.356, "c": 14.302}, "sites": [["Ca", "3a", 0, 0, 0], ["Sc", "3a", 0, 0, 0.2195], ["Sc", "3a", 0, 0, 0.7236], ["Ti", "3a", 0, 0, 0.5177], ["O", "9b", 0.0182, 0.3345, 0.1246], ["O", "9b", 0.0786, 0.7088, 0.2828]], "relaxed_in": "r²SCAN", "starting_structure": "a calculated one from the Alexandria database"}, "ground_state": {"method": "r²SCAN", "program": "our DFT code", "energy_above_hull_meV_per_atom": 74, "magnetic_order": "none"}, "notes_on_the_results": {"notes": ["Charges from +3 to −3 were calculated, in a supercell of 60 atoms whose images lie 9.5 Å apart. There, at one mean-value k-point, away from Γ, VASP relaxed 54 defect structures with PBEsol, and then, with r²SCAN, the best at each charge that the defect held. A relaxation stops, often at its first step in the second functional, once it is predicted to gain under 4 meV more in the first or 8 meV in the second, and that gain is counted. One that runs out of steps may have up to 50 meV left. The size correction (after Kumagai and Oba) uses a static permittivity of 21 to 22 by axis. Of two sites it is on the one that is lowest at a charge of −3, by 0.85 eV in PBEsol. Its other charges were started only there, and on another site its levels may differ.", "VASP then ran HSE06 on eight of the defect's structures and on the perfect cell, with the atoms held. Those are the states that were stable in r²SCAN or might become so, and the hybrid hasn't tested any other charge. The valence-band top is the perfect cell's highest level, moved by r²SCAN's step from its k-point to the true top, and the gap of 5.2 eV is HSE06's by our DFT code.", "A hybrid can put a charge's structures and spins in another order than r²SCAN does, and tends to favour bonds between anions. So any other one that r²SCAN had relaxed was to be repeated too, if by r²SCAN's differences of energy it would come within 0.2 eV of being stable in HSE06, or within 0.8 eV where it has more such bonds than r²SCAN's choice. That added two runs, at a charge of +2 and +1. For the charge of +2, another structure lies 0.05 eV below the first one that HSE06 ran, and takes its place. r²SCAN had put it about as low as its own choice.", "As the Fermi level rises through the gap, the defect's charge goes from +3 to +2, then 0, then −3. (+3/+2) lies 0.56 eV above the valence-band top and 4.65 eV below the conduction-band bottom. (+2/0) lies 1.20 eV above the valence-band top and 4.01 eV below the conduction-band bottom. It takes more than one electron at once, but there the charge +1 lies 0.08 eV higher, so near that a negative U isn't shown. (0/−3) lies 1.69 eV above the valence-band top and 3.52 eV below the conduction-band bottom. It takes more than one electron at once (negative U), and there the charge −1 lies 0.00 eV higher and −2 lies 0.32 eV higher.", "Counting from the valence-band top, the study from r²SCAN's energies, in the same gap, has (+3/+2) at 0.46 eV; (+2/+1) at 0.95 eV; (+1/0) at 1.14 eV; (0/−3) at 1.57 eV.", "At a charge of −3, its 6 nearest O (at first 2.11 to 2.14 Å away) move about 0.15 Å outwards. At a charge of 0, with one unpaired electron and 91% of the atoms' spin on two O, one O atom nearby moves 1.2 Å, and then has 1 O at 1.34 Å. At a charge of +2, with one unpaired electron and 92% of the atoms' spin on two O, one O atom nearby moves 1.3 Å, and then has 1 O at 1.51 Å, while one other O atom moves 1.1 Å, and 4 atoms have between them formed 2 O–O bonds of 1.34 to 1.51 Å. At a charge of +3, one O atom nearby moves 1.7 Å, and then has 2 O at 1.42 to 1.54 Å, while one other O atom moves 0.9 Å, and 5 atoms have between them formed 3 O–O bonds of 1.42 to 1.54 Å.", "At a charge of +1, HSE06 leaves a force of 1.6 eV/Å, net of any in the perfect cell, on an atom of a localised state that misses being stable by 0.08 eV, so that state might gain up to some tenths of an eV by relaxing.", "At a charge of +3 at least one starting structure didn't settle, or rearranged the whole cell, and is left out. At a charge of −1 or above, the vacancy's holes can bond the anions around it in many ways. So further starting structures brought those anions together, or moved one towards the empty site. The most promising new structures, if any, were also relaxed in r²SCAN, and count where it finds them clearly lower. A still lower one isn't ruled out.", "The study in r²SCAN has these doubts, which the hybrid hasn't tested. With the Fermi level at the valence-band top, Ti on Sc's site and a distant vacancy of Ti together cost 0.9 eV less, so there this vacancy may turn into such a pair.", "In the study in r²SCAN, the last hole at a charge of +3 is bound hardly more deeply, if at all, than one that traps itself in the perfect crystal, which gains 0.67 eV with its self-interaction avoided. So it may belong or pass to the host, and that charge may not be stable. In such a compound of Ti, HSE06's gap may be too wide as well as too narrow, and the levels' depths err with it."], "on_the_method": {"known_error": "This sort of defect wasn't checked systematically, but donors' levels deeper than 0.1 eV were 0.3 eV from measured ones on average, and anion vacancies' 0.5 eV."}}, "run_times": {"this_property": ["Our DFT code, r²SCAN single point (10 atoms, 98 k-points): 8 s on 4 vCPUs (Intel Xeon).", "Our DFT code, HSE06 single point with band energies (10 atoms, 50 k-points, bands at 3 k-points): 33 s on 16 vCPUs (AMD EPYC).", "Our DFT code, r²SCAN single point with band energies (10 atoms, 196 k-points, bands at 4 k-points): 16 s on 4 vCPUs (AMD EPYC).", "Our DFT code, r²SCAN DFPT Γ-point phonons, permittivity and Born charges with their ground state (10 atoms, 98 k-points, further k-points of its own for the field's response): 20 s on 16 vCPUs (AMD EPYC).", "pydefect, finite-size charge corrections, 75 runs: 1 to 4 s each on 4 vCPUs, summing to 2.9 min.", "Its runs, timed or not, include those on the perfect crystal, and the semilocal search for the defect's structures."]}}